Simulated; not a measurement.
{"formula": "BaCu2GeS4", "space_group": "I-42m", "property": "orbital make-up of the electronic states", "method": {"name": "r²SCAN, with Löwdin's projections of the states", "program": "our DFT code", "known_error": "In our tests on 61 crystals, our DFT code and VASP agreed within 0.05 eV on a centre and 1 point on a share nine times in ten, but another choice of orbitals often changes a share by 10 to 60% of itself, and typically moves a centre by 0.1 eV, or by 0.3 for an early metal's d and 0.7 for a metal's p."}, "notes": ["Our DFT code projects the states on free atoms' orbitals, made orthogonal by Löwdin's method, and our own script averages over energy, so counts and shares are approximate.", "A shell's centre is the mean energy of the middle 80% of its filled states, over all its element's atoms, and its marks are the means around their 10% and 90% points. Its count includes its share of the bonds, so a formally empty shell has one too.", "Energies are from the valence-band top, and states are counted down to −12 eV, or −17 for Ba 5p, Ge 4s, Ge 4p and S 3p. A shell may have gaps between its marks, so its centre is a mean and needn't be a level. Weight in a distant band can pull a mark far out, and the centre too.", "The shares of the highest filled and the lowest empty state are means over any states that are degenerate with them. Those within 0.3 eV can differ, since a flatter band nearby can outweigh that state.", "The rest of the states lies in shells that aren't named, such as most elements' outer s, or in no orbital, as between the atoms. Most metals' empty p shells aren't projected on, so their neighbours' counts and shares take in part of that weight.", "The empty d shell of Ba is projected on for the shares, and not for the counts.", "The d shell of Ba is wide enough to take in part of the neighbours' states, so its weight in the filled states can be too high.", "These states are calculated without spin–orbit coupling, which would split Ba 5p.", "The remaining notes are on the crystal's structure and ground state.", "r²SCAN puts Cu's and Ag's filled d levels too high, so such a compound's gap is typically 0.6 to 1.1 eV too narrow, and can close."], "structure": {"cell": {"a": 6.348, "c": 8.516}, "sites": [["Ba", "2a", 0, 0, 0], ["Cu", "4d", 0, 0.5, 0.25], ["Ge", "2b", 0, 0, 0.5], ["S", "8i", 0.1953, 0.1953, 0.3389]], "relaxed_in": "r²SCAN", "starting_structure": "a calculated one from the Alexandria database"}, "values": {"filled_shells": {"Ba 5p": {"electrons_per_atom": 6.0, "centre_eV": -12.88, "lower_mark_eV": -14.0, "upper_mark_eV": -12.1}, "Cu 3d": {"electrons_per_atom": 9.8, "centre_eV": -1.81, "lower_mark_eV": -3.4, "upper_mark_eV": -0.9}, "Ge 4s": {"electrons_per_atom": 1.2, "centre_eV": -11.05, "lower_mark_eV": -15.3, "upper_mark_eV": -6.8}, "Ge 4p": {"electrons_per_atom": 2.2, "centre_eV": null, "lower_mark_eV": null, "upper_mark_eV": -3.1}, "S 3p": {"electrons_per_atom": 4.9, "centre_eV": -3.77, "lower_mark_eV": -6.4, "upper_mark_eV": -1.3}}, "shares_within_0.3_eV_of_the_valence_band_top_percent": {"Cu 3d": 51, "S 3p": 42, "Ge 4p": 1, "Ba 5d": 1, "the rest": 4}, "shares_within_0.3_eV_of_the_conduction_band_bottom_percent": {"S 3p": 24, "Ba 5d": 21, "Ge 4s": 20, "Cu 3d": 7, "the rest": 28}, "shares_of_the_highest_filled_state_percent": {"S 3p": 49, "Cu 3d": 47, "the rest": 4}, "shares_of_the_lowest_empty_state_percent": {"Ba 5d": 30, "S 3p": 25, "Ge 4s": 24, "Cu 3d": 10, "the rest": 11}}, "ground_state": {"method": "r²SCAN", "program": "our DFT code", "energy_above_hull_meV_per_atom": 63, "magnetic_order": "none"}, "notes_on_the_results": {"notes": ["Part of Ge 4p lies far down, among the s bands, which pull its lower mark down to −14.0 eV, and can pull its centre too, which comes out at −7.47 eV, so neither is given as a value.", "The highest energy at which Ba 5p holds most of the states is −12.32 eV, and the next band begins 3.50 eV above that.", "The remaining notes are on the crystal's structure and ground state.", "The crystal lies 63 meV per atom above another structure of this formula, one from the Materials Project in space group P3_121."]}, "run_times": {"this_property": ["Our DFT code, r²SCAN single point with density of states, 2 runs (8 atoms, 6×6×6 k-mesh, 13×13×13 k-mesh for the density of states): 18 to 24 s each on 16 vCPUs (AMD EPYC).", "Of these, the runs added for the analysis of the shells (methods run: r²SCAN) used 4.8 vCPU-minutes.", "Of these, the runs added for the analysis of the band edges (methods run: r²SCAN) used 6.4 vCPU-minutes.", "A calculation may also rest on runs that weren't added for it."]}}